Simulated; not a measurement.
{"material": "amorphous SiO₂/largely crystalline HfO₂ with an oxide layer of 50% Mg and 50% Sr, at 10.9×10¹⁴ cations/cm²", "family": "thinner and thicker dipole layers between amorphous silica and largely crystalline hafnia", "design": {"dopant": "Mg", "codopant": "Sr", "share": 50, "cations": 12}, "added_cations_1e14_per_cm2": {"Mg": 5.44, "Sr": 5.44}, "method": "Learned potentials made this structure. NEP89 quenched the two films, and PET-MAD relaxed them, and then, with every mass set to 25 u, melted the middle of the stack at 5000 K, held it at 3200 K for 4.5 ps, cooled it to 1400 K in 9 ps and then to 100 K, and relaxed it. r²SCAN at 500 eV (PAW, Γ point, dipole correction) then relaxed it for up to 12 steps, towards 0.12 eV/Å. Atoms tagged 0 stayed where the potentials put them, and those tagged 2 moved as one body. The undoped stacks' and crystalline oxides' values were calculated beforehand in the DFT code, with the same PAW files. A threshold shift is the vacuum step of a blank, which is the same stack with a layer of HfO₂, less this stack's. The blank's layer has as many cations as this one. What HSE06 adds to the blank is taken from a blank with eight. No cell was tested for whether bonds still join the silica to the hafnia.", "check_against_measurements": "At this dose the method failed its check. With La, Al and Y, mean shifts from the blank were 0.37 V off, where predicting no shift gives 0.29, though the three came out in the measured order. From the stack with no layer, which wasn't the check's zero, they were 0.20 V off. The measured values were interpolated or scaled from other doses, and the other elements and quantities are unchecked at this one. Measured with Mg alone, in other stacks: −0.2 V (Ritzenthaler et al., ICICDT 2015) and −0.5 V (Sato et al., VLSI Symposium 2008), both at unknown doses. Measured with Sr alone, in other stacks: the most negative of five caps of unknown dose (Kirsch et al., Applied Physics Letters, 2008), whose shifts were 0.25 to 0.6 V in size (Sivasubramani et al., VLSI Symposium 2007).", "limits": "There is no silicon channel, gate metal or fixed charge, and the layer was put at the interface by hand. The potentials have no explicit long-range electrostatics. PET-MAD's energies favour large dipoles more than r²SCAN's do, so it probably exaggerates differences between layers. The slab's free faces can set its gap. The melt's height is fixed by an assumed volume for each oxide, which the added thickness mostly repeats.", "note": "This is one small glass. Its step scatters from glass to glass by 0.6 to 1.2 V, depending on the layer, so only the mean of many is a prediction. A state's shares are as the DFT code divides it among the atoms, and another division would give other shares.", "zero_of_the_shifts": "The blank only adds HfO₂ to HfO₂, which should shift nothing, yet its vacuum step lies 0.41 ± 0.05 V from that of the stack with no layer, for an unknown cause. So the zero of these shifts is unsure by about that much, and those from the blank were mostly more negative than the measured ones.", "threshold_shift_of_all_cells_V": {"mean": -1.234, "standard_error": 0.091, "cells": 128, "mean_from_the_stack_with_no_layer": -0.824}, "r2SCAN": {"vacuum_step_hafnia_less_silica_eV": -0.177, "slab_gap_eV": 3.707, "highest_filled_state_shares": {"Si": 0.0, "O": 0.95, "Hf": 0.03, "Mg": 0.01, "Sr": 0.01}, "lowest_empty_state_shares": {"Si": 0.01, "O": 0.4, "Hf": 0.55, "Mg": 0.02, "Sr": 0.02}, "threshold_shift_V": -1.752, "largest_force_left_eV_per_angstrom": 0.099, "dopants": {"Mg": {"effective_coordination_number": 4.29, "oxygen_bond_angstrom": 2.019, "share_of_its_oxygens_on_Si": 0.52, "share_of_its_oxygens_on_Hf": 0.52}, "Sr": {"effective_coordination_number": 4.87, "oxygen_bond_angstrom": 2.494, "share_of_its_oxygens_on_Si": 0.5, "share_of_its_oxygens_on_Hf": 0.67}}, "Si_O_Si_bridges": 40, "oxygens_on_one_Si": 16, "O_O_bonds": 0}, "structure_from_the_learned_potentials": {"cell_angstrom": [10.5, 10.5, 30.0], "elements": "Si Si O O Si O O Si O Si Si Si O O O O Si Si O O O O Si O O O O O Si O Si O O O O O Si O Si O Si O O O O O O O O O Si O Si Si Si Si O Si O O O O O Si Si O O O O O O Si O Hf O Hf O O O O O O O O O Hf O Hf Hf O O O O O O Hf Hf O Hf Hf O O O O O O Hf Hf O Hf Hf Hf O O Hf O Hf O O Hf O Hf O O Hf Hf O Hf O O O O O O Hf O O O O Hf O Hf O O O O O O O Mg Sr O Sr Sr Mg Mg O Sr O O Mg Sr Mg O Mg O O Sr", "tags": "011000010001101000101101010110100101011010111000000101110001111011010101222121111121211212211212111121122221112122212222222212112221112211221111111111111111111111111111", "positions_angstrom": [[4.136, 7.156, 6.501], [9.206, 0.548, 11.482], [8.858, 4.574, 11.372], [8.192, 3.64, 8.819], [0.783, 10.255, 6.153], [3.46, 0.611, 9.185], [5.888, 6.121, 8.719], [5.25, 3.993, 12.81], [10.328, 5.417, 8.098], [1.398, 2.364, 6.646], [1.23, 7.497, 6.072], [4.036, 8.488, 11.767], [8.358, 1.984, 11.107], [1.045, 3.868, 6.222], [2.802, 3.698, 10.722], [9.166, 0.664, 9.018], [3.33, 0.616, 7.577], [4.938, 7.411, 9.116], [3.688, 3.568, 13.162], [4.761, 0.127, 7.038], [9.318, 0.555, 13.057], [4.546, 10.003, 11.347], [5.347, 4.935, 7.697], [2.898, 1.37, 11.858], [4.253, 4.158, 8.607], [4.566, 8.243, 13.245], [7.31, 9.97, 7.254], [1.063, 6.426, 10.295], [8.469, 6.266, 15.231], [4.71, 5.647, 6.382], [8.768, 3.371, 10.32], [0.608, 2.029, 8.027], [0.932, 1.259, 5.517], [0.249, 0.723, 10.784], [3.703, 7.352, 8.06], [5.342, 4.388, 11.175], [5.804, 9.42, 7.322], [4.926, 2.106, 10.394], [8.915, 8.175, 10.89], [8.168, 1.87, 6.872], [10.483, 1.579, 9.432], [9.794, 10.191, 6.749], [8.44, 9.732, 10.93], [2.406, 8.423, 11.679], [4.554, 10.17, 18.408], [0.265, 6.257, 5.629], [1.03, 7.616, 7.701], [5.348, 8.243, 6.254], [2.071, 10.156, 7.171], [5.714, 8.797, 8.826], [7.937, 3.423, 7.246], [10.37, 3.12, 10.034], [8.584, 0.428, 7.496], [2.533, 2.939, 12.196], [4.348, 3.624, 10.143], [1.172, 7.385, 11.744], [6.418, 3.913, 7.069], [10.377, 4.962, 6.535], [2.784, 7.264, 5.644], [4.519, 7.397, 10.661], [9.483, 7.65, 9.408], [5.72, 5.445, 13.359], [3.88, 2.237, 18.584], [0.256, 6.779, 8.866], [3.937, 0.851, 10.698], [4.743, 8.382, 16.103], [2.973, 2.084, 6.948], [8.332, 5.133, 14.081], [0.846, 8.879, 5.302], [9.702, 7.249, 14.973], [8.918, 4.305, 6.291], [3.862, 0.964, 17.532], [3.499, 0.287, 24.634], [10.119, 7.285, 23.171], [5.985, 2.035, 22.871], [8.961, 5.386, 20.547], [5.983, 5.534, 22.878], [4.108, 7.426, 20.856], [0.863, 5.398, 16.538], [7.035, 3.004, 17.865], [10.063, 5.534, 18.879], [2.467, 0.239, 17.131], [0.734, 9.033, 22.878], [2.244, 5.901, 19.052], [0.731, 5.536, 22.884], [0.88, 6.998, 18.17], [2.235, 0.783, 20.339], [2.206, 2.036, 24.263], [8.379, 1.299, 17.212], [8.748, 3.784, 24.639], [8.708, 2.04, 22.675], [8.395, 5.522, 16.664], [2.211, 8.588, 18.958], [3.461, 2.042, 22.679], [9.448, 2.508, 18.935], [10.119, 3.785, 23.168], [3.999, 2.011, 20.566], [4.787, 5.51, 15.947], [5.232, 7.008, 14.795], [8.313, 1.883, 20.511], [5.984, 9.034, 22.875], [1.245, 6.262, 12.887], [10.209, 3.677, 21.067], [3.46, 9.033, 22.682], [3.497, 3.784, 24.637], [8.706, 5.534, 22.682], [2.205, 5.534, 24.267], [3.219, 9.286, 20.503], [6.173, 2.819, 13.394], [8.959, 9.038, 20.232], [2.205, 9.033, 24.266], [0.934, 2.448, 19.911], [8.748, 0.287, 24.629], [8.746, 7.285, 24.641], [7.454, 9.033, 24.263], [10.07, 8.545, 18.63], [10.122, 0.285, 23.162], [6.306, 3.784, 24.688], [3.456, 5.534, 22.681], [7.456, 2.036, 24.259], [3.496, 7.284, 24.636], [4.872, 0.285, 23.164], [6.309, 0.287, 24.689], [1.056, 3.783, 24.695], [3.534, 5.464, 20.44], [7.454, 5.533, 24.266], [7.684, 3.76, 20.897], [10.002, 4.136, 17.382], [1.059, 0.286, 24.689], [1.056, 7.287, 24.698], [6.306, 7.285, 24.691], [1.153, 3.104, 18.069], [4.704, 0.076, 21.048], [2.464, 3.551, 20.514], [4.868, 3.784, 23.163], [8.708, 9.031, 22.68], [4.852, 3.864, 21.063], [9.713, 7.269, 21.05], [0.734, 2.037, 22.875], [4.869, 7.283, 23.165], [7.264, 0.607, 15.746], [6.3, 3.937, 19.42], [7.382, 5.67, 19.418], [7.17, 7.317, 15.181], [9.845, 0.151, 16.646], [4.519, 1.633, 16.224], [9.153, 2.881, 16.077], [4.79, 5.217, 18.885], [7.769, 7.31, 11.513], [0.784, 9.811, 17.504], [5.312, 0.436, 14.42], [1.555, 7.988, 16.495], [8.893, 9.495, 14.798], [6.332, 7.18, 17.985], [0.996, 6.687, 15.015], [0.526, 4.722, 11.444], [9.771, 0.385, 21.0], [9.268, 2.881, 13.667], [8.034, 0.345, 19.066], [1.056, 3.273, 12.662], [6.164, 10.368, 19.553], [3.116, 4.252, 17.212], [3.252, 8.873, 17.179], [10.298, 8.217, 11.807], [7.51, 5.685, 12.376], [6.204, 1.839, 20.131], [7.107, 8.619, 19.843], [6.534, 3.74, 15.699]]}, "structure_after_r2SCAN": {"cell_angstrom": [10.5, 10.5, 30.0], "elements": "Si Si O O Si O O Si O Si Si Si O O O O Si Si O O O O Si O O O O O Si O Si O O O O O Si O Si O Si O O O O O O O O O Si O Si Si Si Si O Si O O O O O Si Si O O O O O O Si O Hf O Hf O O O O O O O O O Hf O Hf Hf O O O O O O Hf Hf O Hf Hf O O O O O O Hf Hf O Hf Hf Hf O O Hf O Hf O O Hf O Hf O O Hf Hf O Hf O O O O O O Hf O O O O Hf O Hf O O O O O O O Mg Sr O Sr Sr Mg Mg O Sr O O Mg Sr Mg O Mg O O Sr", "tags": "011000010001101000101101010110100101011010111000000101110001111011010101222121111121211212211212111121122221112122212222222212112221112211221111111111111111111111111111", "positions_angstrom": [[4.136, 7.156, 6.501], [9.254, 0.546, 11.482], [8.896, 4.597, 11.344], [8.192, 3.64, 8.819], [0.783, 10.255, 6.153], [3.46, 0.611, 9.185], [5.888, 6.121, 8.719], [5.292, 4.04, 12.782], [10.328, 5.417, 8.098], [1.398, 2.364, 6.646], [1.23, 7.497, 6.072], [4.017, 8.507, 11.738], [8.408, 1.985, 11.104], [1.045, 3.868, 6.222], [2.82, 3.695, 10.711], [9.166, 0.664, 9.018], [3.33, 0.616, 7.577], [4.938, 7.411, 9.116], [3.729, 3.618, 13.141], [4.761, 0.127, 7.038], [9.398, 0.554, 13.049], [4.558, 10.004, 11.315], [5.347, 4.935, 7.697], [2.939, 1.393, 11.863], [4.253, 4.158, 8.607], [4.52, 8.243, 13.216], [7.31, 9.97, 7.254], [1.076, 6.431, 10.274], [8.574, 6.317, 15.169], [4.71, 5.647, 6.382], [8.792, 3.38, 10.316], [0.608, 2.029, 8.027], [0.932, 1.259, 5.517], [0.283, 0.71, 10.759], [3.703, 7.352, 8.06], [5.358, 4.405, 11.142], [5.804, 9.42, 7.322], [4.95, 2.108, 10.361], [8.918, 8.182, 10.874], [8.168, 1.87, 6.872], [10.484, 1.579, 9.428], [9.794, 10.191, 6.749], [8.468, 9.745, 10.93], [2.387, 8.468, 11.623], [4.691, 10.279, 18.268], [0.265, 6.257, 5.629], [1.03, 7.616, 7.701], [5.348, 8.243, 6.254], [2.071, 10.156, 7.171], [5.714, 8.797, 8.826], [7.937, 3.423, 7.246], [10.39, 3.121, 10.02], [8.584, 0.428, 7.496], [2.571, 2.962, 12.198], [4.362, 3.626, 10.138], [1.188, 7.395, 11.711], [6.418, 3.913, 7.069], [10.377, 4.962, 6.535], [2.784, 7.264, 5.644], [4.498, 7.398, 10.65], [9.49, 7.66, 9.393], [5.77, 5.491, 13.318], [3.952, 2.313, 18.519], [0.256, 6.779, 8.866], [3.957, 0.864, 10.692], [4.882, 8.511, 16.011], [2.973, 2.084, 6.948], [8.433, 5.168, 14.034], [0.846, 8.879, 5.302], [9.813, 7.295, 14.912], [8.918, 4.305, 6.291], [3.974, 1.069, 17.437], [3.57, 0.346, 24.56], [10.19, 7.344, 23.097], [6.056, 2.095, 22.797], [9.065, 5.453, 20.479], [6.054, 5.594, 22.804], [4.199, 7.489, 20.789], [0.983, 5.461, 16.472], [7.109, 3.065, 17.806], [10.173, 5.632, 18.813], [2.59, 0.33, 17.01], [0.805, 9.092, 22.805], [2.358, 5.992, 18.982], [0.803, 5.595, 22.81], [0.997, 7.086, 18.1], [2.321, 0.839, 20.255], [2.277, 2.095, 24.189], [8.484, 1.393, 17.165], [8.819, 3.843, 24.566], [8.78, 2.1, 22.601], [8.494, 5.595, 16.611], [2.322, 8.675, 18.88], [3.533, 2.101, 22.605], [9.54, 2.607, 18.86], [10.19, 3.844, 23.094], [4.101, 2.07, 20.492], [4.891, 5.618, 15.909], [5.322, 7.089, 14.744], [8.418, 1.96, 20.447], [6.055, 9.093, 22.802], [1.305, 6.27, 12.844], [10.301, 3.74, 20.988], [3.531, 9.092, 22.608], [3.568, 3.844, 24.563], [8.777, 5.593, 22.609], [2.276, 5.593, 24.194], [3.288, 9.346, 20.469], [6.237, 2.876, 13.34], [9.052, 9.113, 20.166], [2.276, 9.093, 24.192], [1.045, 2.522, 19.842], [8.819, 0.347, 24.556], [8.817, 7.344, 24.567], [7.525, 9.092, 24.19], [10.186, 8.625, 18.57], [10.193, 0.344, 23.088], [6.378, 3.843, 24.615], [3.528, 5.593, 22.607], [7.527, 2.095, 24.186], [3.568, 7.343, 24.562], [4.943, 0.345, 23.091], [6.38, 0.346, 24.615], [1.128, 3.842, 24.621], [3.631, 5.526, 20.37], [7.525, 5.593, 24.192], [7.786, 3.826, 20.83], [10.115, 4.22, 17.337], [1.13, 0.345, 24.615], [1.127, 7.346, 24.625], [6.377, 7.345, 24.618], [1.268, 3.17, 18.002], [4.783, 0.123, 20.958], [2.559, 3.624, 20.444], [4.939, 3.844, 23.09], [8.779, 9.09, 22.607], [4.943, 3.924, 20.989], [9.808, 7.338, 20.975], [0.805, 2.096, 22.802], [4.94, 7.342, 23.091], [7.389, 0.725, 15.665], [6.398, 4.004, 19.367], [7.493, 5.73, 19.346], [7.273, 7.367, 15.076], [9.95, 0.234, 16.616], [4.62, 1.788, 16.145], [9.251, 2.97, 16.039], [4.892, 5.284, 18.821], [7.752, 7.324, 11.464], [0.916, 9.907, 17.455], [5.409, 0.478, 14.418], [1.676, 8.068, 16.422], [8.998, 9.539, 14.814], [6.419, 7.233, 17.946], [1.112, 6.746, 14.966], [0.54, 4.738, 11.468], [9.866, 0.446, 20.927], [9.298, 2.863, 13.682], [8.137, 0.425, 19.0], [1.091, 3.285, 12.656], [6.258, 10.446, 19.471], [3.218, 4.327, 17.148], [3.38, 8.974, 17.104], [10.298, 8.193, 11.791], [7.567, 5.706, 12.361], [6.294, 1.904, 20.074], [7.205, 8.696, 19.758], [6.607, 3.811, 15.655]]}, "run_times": ["melt and quench of 2 cells with the learned potential PET-MAD, 64 runs (168 atoms): 3,238 to 5,884 s each on 4 vCPUs (AMD EPYC, Intel Xeon).", "r²SCAN relaxation, 128 runs (168 atoms): 125 to 979 s each on 16 vCPUs (AMD EPYC, Intel Xeon).", "HSE06 single point, 4 runs (168 atoms): 448 to 914 s each on 16 vCPUs (AMD EPYC, Intel Xeon)."]}